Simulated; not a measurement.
{"formula": "Zr2Ni3Sn2", "space_group": "R3m", "property": "band gap", "method": {"name": "HSE06, without phonons or spin–orbit coupling", "program": "dft", "known_error": "In our tests HSE06 closed several narrow gaps, of up to 0.3 eV, and an optical one of 0.75 eV. A zero can also be false where the real crystal has a lower symmetry."}, "values": {"band_gap_eV": 0.0, "band_gap_with_spin_orbit_eV": null}, "structure": {"cell": {"a": 4.373, "c": 21.562}, "sites": [["Zr", "3a", 0, 0, 0], ["Zr", "3a", 0, 0, 0.4936], ["Ni", "3a", 0, 0, 0.1211], ["Ni", "3a", 0, 0, 0.6218], ["Ni", "3a", 0, 0, 0.8779], ["Sn", "3a", 0, 0, 0.248], ["Sn", "3a", 0, 0, 0.746]], "relaxed_in": "r²SCAN", "starting_structure": "a calculated one from the Open Quantum Materials Database"}, "ground_state": {"method": "r²SCAN", "program": "dft", "energy_above_hull_meV_per_atom": 82, "band_gap_eV": 0.0, "band_gap_with_spin_orbit_eV": 0.0, "magnetic_order": "none"}, "notes_on_the_results": {"notes": ["HSE06 with spin–orbit coupling wasn't run, since so plain a metal would have no gap with it either."]}, "run_times": {"this_property": ["HSE06 single point with band energies (7 atoms, 108 k-points, bands at 6 k-points): 31 s on 16 vCPUs (AMD EPYC)."]}}